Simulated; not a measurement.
{"film": "amorphous In–Zn oxide (In:Zn = 1:1)", "defect": "one added H", "method": "Plane-wave PAW DFT in VASP 6.6.1, with the potentials In_d, Ga_d_GW, Zn, O and H, at 450 eV, in a periodic amorphous cell of about 72 metal atoms, made self-consistent at the one k-point (¼, ¼, ¼). Each run begins with a rough one in PBEsol, which in a charged cell gives a BRMIX warning, as it starts from neutral atoms. Every run is a single point at a structure that r²SCAN relaxed in our DFT code, in a cell that a learned potential had quenched. A defect's structure is a minimum from a search about one site. It needn't be the lowest there, nor its charge the stable one. The cell has one defect for about 100 O, and a uniform background cancels any charge. Its O are matched to the perfect film's by the least movement, which also names any vacant site, and a distance from the defect is from the nearest of that site and its H. r²SCAN and LAK are meta-GGAs, and HSE06 is a screened hybrid. A shift is a core electron's binding energy, as XPS sees it, less its element's mean in the perfect cell. An initial-state shift has no hole, and is that of the depth of r²SCAN's 1s level, for the metals too. A shift with the hole comes from the cost in total energy of taking an electron from one atom's O 1s, In 3d, Ga 2p or Zn 2p shell and out of the cell, while the valence electrons relax, without spin, and the atoms and the other core electrons are held. That cost less the 1s level's depth is set against its mean over eight O, or two atoms of that metal, drawn at random from the perfect cell, and the difference is added to the initial-state shift. A defect's cell is aligned with the perfect one on the levels of the half of the atoms that lie furthest from the defect. The atoms described are any hydroxyl's O, the nearest metal to any H on metal and, where electrons are trapped, the nearby metal or pair of metals whose spheres gain most s electrons in r²SCAN. Beside an H, those must also match the metals that hold the electrons in our DFT code. If that leaves no O or no metal, the most changed one is added, which is that within 4 Å whose 1s level the defect moves most, up or down. In, Ga and Zn count as bonded to O within 2.65, 2.35 and 2.5 Å, and to H within 2.45, 2.2 and 2.25, and H to O within 1.3.", "film's_making": "The film is modelled by 7 cubic, periodic and stoichiometric cells of 162 atoms, with no surface and no hydrogen of their own. A learned potential cooled each from a melt, at 10 K/ps from 1,900 to 700 K, at no pressure. 5 more of this film's cells were dropped for beginning to crystallise. r²SCAN relaxed the cells to zero pressure, though a cube keeps a shear stress of about 1 GPa, and aged them: it put a vacancy (neutral, and +2) or a proton at each O, or a hydride beside each metal atom, relaxed, undid that and relaxed again, and kept any form that was over 0.04 eV lower with no O–O or metal–metal bond. A wider search can still find lower ones. A sputtered or ALD film isn't made so, and its structure may differ.", "known_errors": "An initial-state shift can have the wrong sign beside a defect: in our first 450 or so defects, r²SCAN's hole added 0.4 to 1.0 eV at a hydroxyl, and took 0.3 to 1.0 eV from a metal with trapped electrons, 0.2 ± 0.1 from a hydride's metal and 0.1 ± 0.2 from an O beside a vacancy. Beside a charged defect that was alone, with no free carriers, the shifts would be roughly 0.2 eV higher for each positive charge and lower for each negative one, which can be 100% of them, and that isn't added. The few drawn atoms leave the zero of the shifts with a hole unsure by about 0.04 eV, or 8% of a shift of 0.5 eV. In five defects' cells, a cutoff of 600 eV or four k-points moved r²SCAN's shifts by at most 0.01 eV, or 2% of their mean size. Between gases, such shifts were within about 5% of those of PySCF with all electrons, though each metal had only two or three gases. No larger cell was tried, and no second code has repeated a film.", "lab_check": "Against hydroxyls' measured O 1s shifts in eight crystalline hydroxides and oxyhydroxides, r²SCAN's were 14% (0.16 eV) off on average, mostly too small, which passes our bar of 25%. LAK's and HSE06's were 12% off. In amorphous InGaZnO₄, ZnGa₂O₄ and ZnAl₂O₄, seven separations of O 1s from a metal's line, less the same in that metal's own oxide, were 92% (0.23 eV) off in r²SCAN, which misses that bar, though the sources themselves scatter by 0.1 to 0.3 eV. The shifts of metal–metal bonds in GaSe and InSe had the right sign and were 33% too small, but are too few for a test. No shift at a vacancy or a hydride was checked.", "series": "XPS shifts: added H atoms in amorphous In–Zn oxide (In:Zn = 1:1)", "cell": {"name": "cell 6, site 82", "atoms_with_no_defect": "In36 Zn36 O90", "side_Å": 12.78, "film's_density_g/cm³": 6.32}, "charge": "+1", "hydrogen_is": "a hydroxyl", "atoms_within_4_Å_of_the_defect_or_described_below,_by_their_numbers_in_this_cell,_xyz_in_Å": "H 162: 0.00 0.00 0.00; O 161: -0.29 -0.17 -0.95; O 113: 0.41 0.55 1.37; In 2: 1.42 -0.58 -2.04; Zn 36: 1.86 1.58 0.75; In 4: -1.21 1.84 1.38; In 1: -2.25 -1.31 -0.57; O 144: -2.76 0.40 0.72; O 82: -1.11 -2.63 0.59; O 111: -1.39 2.58 -0.64; O 136: 2.89 -1.26 -0.47; In 6: -1.40 1.39 -2.52; O 115: 1.52 3.00 -0.44; In 15: 0.36 -0.11 3.41; O 123: -2.64 -0.31 -2.45; In 28: -0.08 -3.54 -1.03; O 129: -0.13 -0.07 -3.68; O 145: 1.37 -2.62 -2.30; O 83: -1.62 -0.89 3.36; O 93: 0.98 -2.21 3.13; O 101: -1.74 -2.87 -2.15", "about_this_form": ["A wider search in r²SCAN has since found a lower form at this site and charge."], "atoms": [{"line": "O 1s of atom 161", "is": "a hydroxyl's O", "neighbours_(and_how_many_O_each_metal_has)": "In at 2.07 Å (5 O), In at 2.30 Å (6 O), In at 2.47 Å (6 O); H at 1.010 Å", "from_the_defect_Å": 1.01, "in_the_perfect_film": "In at 2.03 Å (4 O), In at 2.23 Å (5 O), In at 2.30 Å (6 O), In at 2.32 Å (6 O)", "moved_from_there_Å": 0.37, "initial-state_shift_in_r²SCAN_eV": 0.66, "of_which_the_change_from_the_perfect_film_eV": 0.68, "shift_with_the_hole_eV": {"r²SCAN": 1.24, "LAK": 1.39, "HSE06": 1.29}}, {"line": "In 3d of atom 6", "is": "the most changed metal within 4 Å", "neighbours": "O at 2.09, 2.11, 2.22, 2.25, 2.27 and 2.47 Å; nearest metal Zn at 3.12 Å", "from_the_defect_Å": 3.2, "in_the_perfect_film": "O at 2.13, 2.14, 2.14, 2.18, 2.27 and 2.32 Å; nearest metal Zn at 3.03 Å", "moved_from_there_Å": 0.25, "initial-state_shift_in_r²SCAN_eV": 0.23, "of_which_the_change_from_the_perfect_film_eV": 0.75, "shift_with_the_hole_eV": {"r²SCAN": 0.18, "LAK": 0.21, "HSE06": 0.2}}], "other_atoms_within_4_Å": {"columns": "the atom (and its neighbours), its distance from the defect in Å, its initial-state shift in r²SCAN, and the change in that from the perfect film, in eV", "rows": ["O 113 (In2Zn) 1.53 0.39 0.32", "In 2 (5 O, was 4 O) 2.55 0.31 -0.17", "Zn 36 (3 O, was 4 O) 2.56 0.49 0.29", "In 4 (5 O) 2.60 0.44 0.13", "In 1 (6 O) 2.66 -0.10 0.03", "O 144 (In3Zn) 2.88 0.14 -0.15", "O 82 (In3) 2.91 -0.21 -0.22", "O 111 (In4) 3.00 0.30 0.04", "O 136 (In2Zn) 3.18 -0.25 -0.21", "O 115 (InZn3) 3.39 0.12 -0.09", "In 15 (6 O) 3.43 0.06 0.40", "O 123 (In2Zn2) 3.61 -0.14 0.41", "In 28 (5 O) 3.68 0.17 -0.18", "O 129 (In2Zn2, was InZn2) 3.69 0.03 0.83", "O 145 (In4) 3.75 -0.07 -0.26", "O 83 (In2Zn2) 3.84 0.15 0.08", "O 93 (In3Zn2) 3.95 -0.10 0.04", "O 101 (In3Zn) 3.99 0.13 -0.02"]}, "initial-state_shifts_in_r²SCAN_of_the_cell's_89_O_other_than_a_hydroxyl's": {"mean_change_from_the_perfect_film_of_the_12_within_4_Å_eV": 0.07, "greatest_eV": {"here": 0.54, "at_the_same_sites_in_the_perfect_film": 0.5}, "number_over_+0.8_eV": {"here": 0, "at_the_same_sites_in_the_perfect_film": 0}}, "rough_addition_to_the_shifts_beside_the_defect_if_it_were_alone,_with_no_background_or_free_carriers,_as_a_point_charge_in_the_film's_calculated_static_permittivity_eV": 0.18, "mean_seconds_for_one_hole_on_16_vCPUs,_with_the_last_two_starting_from_r²SCAN's_orbitals": {"the start in PBEsol": 196, "r²SCAN": 430, "LAK": 485, "HSE06": 2244}, "run_times": ["r²SCAN ground state, with core levels and field gradients, in VASP, 2 runs (162 to 163 atoms): 517 to 600 s each on 16 vCPUs (Intel Xeon).", "single points with a core hole in r²SCAN, then LAK, then HSE06, in VASP, 2 runs (163 atoms): 3,170 to 3,543 s each on 16 vCPUs (Intel Xeon).", "LAK ground state, with core levels and field gradients, in VASP (163 atoms): 913 s on 16 vCPUs (AMD EPYC).", "HSE06 ground state, with core levels and field gradients, in VASP (163 atoms): 1,856 s on 16 vCPUs (Intel Xeon)."]}